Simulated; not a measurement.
{"formula": "AuN2Te", "space_group": "P-1", "property": "Seebeck coefficient against doping and temperature", "of": {"carriers": "electrons"}, "method": {"name": "Boltzmann equation at a constant relaxation time, on HSE06's bands with spin–orbit coupling, as our own script fitted them to its levels and r²SCAN's", "program": "The DFT code and BoltzTraP2 26.3.1", "known_error": "In our tests on 16 doped crystals with gaps under 1 eV in r²SCAN, it missed 66 measured coefficients by 20 μV/K in the median, and nine in ten by under 70. Our checks add no k-points between the lines that a note describes, so a value can occasionally be off by several times what they show, above all where many bands cross near an edge, as in a supercell."}, "notes": ["Each mass is that of one parabolic band with as many electrons and the same conductivity or Seebeck coefficient. Those are of the electrons alone, and count the undoped crystal's own among them.", "While one sign of carrier conducts, the coefficient depends on how the relaxation time changes with energy, and not on its length. The second set of values has scattering in proportion to the density of states, which in doped crystals missed measurements by more, nearly always falling short, and sometimes had the wrong sign.", "The highest power factor is sought among the dopings of 10¹⁷ to 10²¹ per cm³ that give the coefficient the carriers' own sign, and leave the Fermi level within 0.5 eV of the gap.", "Doping only moves the Fermi level in the static crystal's bands, which is crude at 10²¹ per cm³. Phonon drag and polarons are left out, and whether the crystal can be so doped or so heated isn't calculated.", "The remaining notes are on the crystal's structure and ground state.", "Without spin–orbit coupling, a narrow gap in r²SCAN+rVV10 of a compound of Sb, Te, Hg or Tl can be too wide as well as too narrow.", "With spin–orbit coupling a gap in r²SCAN+rVV10 is usually too narrow, so it needn't be nearer the real one than the gap without."], "caution": "Some of these results are doubtful; see the notes after them.", "values": {"net_doping_per_cm3": [1e+18, 1e+19, 1e+20, 1e+21], "seebeck_coefficient_microvolt_per_K": {"300 K": [-628, -430, -235, -71], "600 K": [-700, -502, -305, -117], "900 K": [-653, -536, -339, -142]}, "seebeck_coefficient_with_scattering_by_density_of_states_microvolt_per_K": {"300 K": [-599, -401, -210, -51], "600 K": [-680, -482, -286, -115], "900 K": [-506, -527, -333, -149]}, "seebeck_coefficient_by_axis_microvolt_per_K": {"best conducting": {"300 K": [-630, -432, -236, -74], "600 K": [-704, -505, -308, -120], "900 K": [-681, -540, -342, -145]}, "second": {"300 K": [-621, -422, -226, -47], "600 K": [-678, -480, -281, -86], "900 K": [-435, -507, -312, -116]}, "third": {"300 K": [null, null, null, null], "600 K": [null, null, null, null], "900 K": [null, null, null, null]}}, "conductivity_over_relaxation_time_1e18_per_ohm_m_s": {"300 K": [0.038, 0.38, 3.8, 36], "600 K": [0.036, 0.36, 3.6, 34], "900 K": [0.038, 0.34, 3.4, 33]}, "conductivity_over_relaxation_time_by_axis_1e18_per_ohm_m_s": {"best conducting": {"300 K": [0.098, 0.98, 9.8, 95], "600 K": [0.096, 0.96, 9.6, 93], "900 K": [0.1, 0.93, 9.2, 89]}, "second": {"300 K": [0.014, 0.14, 1.4, 11], "600 K": [0.012, 0.12, 1.2, 9.4], "900 K": [0.013, 0.1, 1.0, 8.3]}, "third": {"300 K": [null, null, null, null], "600 K": [null, null, null, null], "900 K": [null, null, null, null]}}, "undoped_seebeck_coefficient_microvolt_per_K": {"600 K": -103, "900 K": -93}, "undoped_seebeck_coefficient_with_scattering_by_density_of_states_microvolt_per_K": {"600 K": 484, "900 K": 324}, "undoped_seebeck_coefficient_by_axis_microvolt_per_K": {"best conducting": {"600 K": -314, "900 K": -253}, "second": {"600 K": 547, "900 K": 412}, "third": {"600 K": null, "900 K": null}}, "undoped_conductivity_over_relaxation_time_1e18_per_ohm_m_s": {"600 K": 0.00028, "900 K": 0.016}, "undoped_conductivity_over_relaxation_time_by_axis_1e18_per_ohm_m_s": {"best conducting": {"600 K": 0.00063, "900 K": 0.037}, "second": {"600 K": 0.00021, "900 K": 0.012}, "third": {"600 K": null, "900 K": null}}, "undoped_carriers_of_each_sign_per_cm3": {"600 K": 4000000000000000.0, "900 K": 2.5e+17}, "fermi_level_above_the_conduction_band_bottom_eV": {"300 K": [-0.13, -0.07, 0.0, 0.12], "600 K": [-0.3, -0.18, -0.06, 0.11], "900 K": [-0.49, -0.32, -0.13, 0.09]}, "conductivity_mass_in_electron_masses": {"300 K": [0.74, 0.74, 0.75, 0.79], "600 K": [0.78, 0.78, 0.78, 0.83], "900 K": [0.82, 0.82, 0.82, 0.87]}, "seebeck_mass_in_electron_masses": {"300 K": [2.8, 2.8, 2.8, 2.4], "600 K": [2.5, 2.5, 2.5, 2.2], "900 K": [2.2, 2.2, 2.1, 1.9]}, "highest_power_factor_over_relaxation_time_1e10_W_per_m_K2_s": {"300 K": 24, "600 K": 51, "900 K": 69}, "doping_at_that_power_factor_per_cm3": {"300 K": 3e+20, "600 K": 5e+20, "900 K": 7e+20}, "seebeck_coefficient_at_that_power_factor_microvolt_per_K": {"300 K": -154, "600 K": -164, "900 K": -178}, "gap_of_these_bands_eV": 1.13}, "structure": {"cell": {"a": 3.938, "b": 6.424, "c": 8.273, "alpha": 80.98, "beta": 91.47, "gamma": 93.13}, "sites": [["Au", "1a", 0, 0, 0], ["Au", "1e", 0.5, 0.5, 0], ["N", "2i", -0.1069, 0.3185, 0.399], ["N", "2i", 0.0883, 0.2103, 0.38], ["Te", "2i", 0.4918, 0.7968, 0.1756]], "relaxed_in": "r²SCAN+rVV10", "starting_structure": "a calculated one from the Alexandria database"}, "ground_state": {"method": "r²SCAN+rVV10", "program": "dft", "energy_above_hull_meV_per_atom": 64, "magnetic_order": "none"}, "notes_on_the_results": {"notes": ["The bands are r²SCAN's, corrected by a fit to HSE06's own levels at 52 k-points. Near the edges the fit misses a point that is left out of it by about 2 meV, on average.", "The bands have a gap of 1.13 eV, against a gap of 0.81 eV in r²SCAN with spin–orbit coupling.", "Within 0.3 eV of their bottom, the conduction bands have minima at a point near k = (−0.25, 0.05, 0.15) (2 valleys). Here k is in the reciprocal axes of the conventional cell. Valleys with a barrier of under 15 meV between them count as one. Where two bands cross, the interpolation can make the crossing look like a valley.", "The sums count the calculated bands' states within 1.2 eV of the band edges, with BoltzTraP2's limit on the Fermi function's argument (fd._FD_XMAX) set to 60. For the second set, our script finds the mean squared velocity at each energy in bins of 0.005 meV, on up to eight randomly shifted k-meshes.", "BoltzTraP2 interpolated the bands from 1,267 k-points that symmetry leaves distinct, and misses further points near the edges by about 1 meV. The crystal's lattice planes lie up to 8.2 Å apart, so each k-point near a band edge was put on a line of 16 across the zone, at right angles to those planes. As a check, the sums were repeated with lines of half as many, and with a Fourier series that is smoother from one line to the next, each time with other random shifts. That changes the given tables of Seebeck coefficients and conductivities by 1% or less, with a coefficient's size taken as at least 86 μV/K and at most 500. The values along an axis are null wherever it conducts under 2% as well as the best, since the fit's errors of a few meV can exceed the bands' own dispersion along it.", "The undoped crystal's own electrons and holes change the coefficient by 10 μV/K or more up to 10¹⁸ per cm³ at 900 K, and the second set's often at heavier doping and lower temperature too. Those values hang on the gap, and on giving electrons and holes the same relaxation time.", "The undoped values hang on the gap, and the coefficient above all on the assumption that electrons and holes have the same relaxation time. At 600 and 900 K the two sets disagree even in its sign, so the bands alone don't settle it. At 600 K they hold only for a perfect crystal, since a real one's defects can outnumber so few carriers. At 300 K so few carriers cross the gap that they aren't given.", "The values without an axis are for grains of all orientations side by side. In so low a symmetry the axes are the conductivity's principal ones, which are found anew at each doping and temperature. It can conduct under 5% as well along the third as it does at best, so the coefficient there is of little use, and a few carriers of the other sign can set it.", "The remaining notes are on the crystal's structure and ground state.", "The crystal's relaxation moved far from the starting structure."]}, "run_times": {"this_property": ["r²SCAN single point, 2 runs (8 atoms): 10 s (48 k-points) and 21 s (192 k-points) on 4 vCPUs (AMD EPYC).", "r²SCAN single point with band energies (8 atoms, 48 k-points, bands at 188 k-points): 10 s on 16 vCPUs (AMD EPYC).", "r²SCAN single point with band energies, 2 runs (8 atoms, 48 k-points): 13 s (bands at 67 k-points) and 16 s (bands at 60 k-points) on 4 vCPUs (AMD EPYC).", "r²SCAN+SOC single point with band energies, 8 runs (8 atoms, 48 k-points): from 12 s (bands at 11 k-points) to 53 s (bands at 155 k-points) on 16 vCPUs, summing to 3.7 min.", "Gaussian-process model of a hybrid's correction to the bands, 3 runs: 1 to 2 s each on 4 vCPUs (AMD EPYC), summing to 4 s.", "HSE06+SOC single point with band energies, 2 runs (8 atoms, 20 k-points, light settings): 1.8 min (bands at 18 k-points) and 1.8 min (bands at 23 k-points) on 16 vCPUs (Intel Xeon).", "r²SCAN+SOC single point with band energies, 4 runs (8 atoms, 48 k-points): from 28 s to 1.7 min (both of those: bands at 159 k-points) on 16 vCPUs (Intel Xeon), summing to 4.9 min.", "BoltzTraP2, band interpolation and Boltzmann transport, 3 runs (8 atoms, 3 bands): from 15 s to 20 s (both of those: 1,267 irreducible k-points) on 4 vCPUs (AMD EPYC), summing to 51 s.", "BoltzTraP2, band interpolation and search for valleys (8 atoms, 3 bands, 638 irreducible k-points): 9 s on 4 vCPUs (AMD EPYC).", "Together these used 3.4 vCPU-hours."]}}